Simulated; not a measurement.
{"material": "amorphous Si₆₂N₃₈ at 2.332 g/cm³", "family": "covalent amorphous films", "design": {"base": "Si", "second": "N", "second_percent": 38, "third": null, "third_percent": 0, "fourth": null, "fourth_percent": 0, "packing": 86}, "nominal_atomic_percent": {"N": 38.0, "Si": 62.0}, "method": "One cell of this glass, which learned potentials quenched from the melt and DFT then relaxed. One cell's values scatter about the glass's. Springs hindered gas molecules from forming while it was hot, and where there is Si they also hinder any O from bonding to C or H. The density is an input. So fast a quench leaves far more dangling bonds than a real film has, and the composition may really crystallise or unmix. VASP then calculated the cells in r²SCAN+rVV10 at one k-point, without spin. A cell counts as relaxed if no force is over 0.15 eV/Å. A learned potential proposes how the ions follow a strain or a field, and directions in which it slides are pinned. That can leave one cell's modulus a fifth too high. The moduli are Voigt's averages, an upper bound. Neighbours are counted within 0.4 Å of the sum of their covalent radii but not across four-membered rings, and their means are over the atoms other than hydrogen. The mean bond length averages each kind of bond's median, and leaves out bonds to hydrogen. The formation energy is from the elements' crystals and molecules, whose runs had their own cutoff and k-meshes, with no correction. The electrons' responses are plain r²SCAN's. The spectrum is of independent electrons on a finer mesh, with the empty bands raised by HSE06's shift. The index is at 633 nm, from ε∞ in a finite field, with that spectrum's dispersion. A defect's absorption can pull a cell's index below √ε∞.", "check_against_measurements": {"summary": "Against measurements on deposited films, at their measured densities, this method's mean error, and its root-mean-square error in a change, were: Young's modulus 15% high and 31% (9 cases, and 4 with no value); index 31% high and 76% (10 cases, and 7 with no value); dielectric constant κ 4% low and 23% (13 cases, and 1 with no value). Over amorphous materials of all sorts, they were 1% high and 2% for 50 bond lengths, and 1% high and 13% for 53 coordination numbers. The index did no better than predicting no change. No formation energy or thermal conductivity was compared.", "properties": {"Young's modulus": {"bar": "missed, with an error in a change of 31%, against a bar of 22% and 143% for predicting no change", "least_change_taken_as_resolved": "37%"}, "dielectric constant κ": {"bar": "missed, with an error in a change of 23%, against a bar of 15% and 40% for predicting no change", "least_change_taken_as_resolved": "27%"}, "mean bond length": {"bar": "missed, with an error in a change of 2.7% among films, against a bar of 2% and 22% for predicting no change", "least_change_taken_as_resolved": "4%"}, "mean coordination number": {"bar": "missed, with an error in a change of 13% (15% among films), against a bar of 10% and 69% for predicting no change", "least_change_taken_as_resolved": "17%"}}, "failed": {"refractive index": "an error in a change of 76%, against a bar of 3.5% and 18% for predicting no change"}}, "atoms_in_the_cell": {"N": 38, "Si": 62}, "density_g_per_cm3": 2.332, "youngs_modulus_gpa": 150.907, "mean_coordination": 3.64, "mean_bond_length_angstrom": 1.988, "formation_energy_ev_per_atom": -0.583, "pressure_gpa": -3.577, "bulk_modulus_gpa": 94.549, "shear_modulus_gpa": 61.146, "hse06_gap_between_levels_at_gamma_ev": 0.346, "failures": ["It gave no response to a field. Its gap in r²SCAN is under 0.25 eV, which is too narrow for a finite field."], "structure_from_the_learned_potential": {"cubic_cell_side_angstrom": 11.742, "positions_angstrom": {"N": [[0.619, 7.838, 5.692], [3.779, 11.061, 8.531], [2.319, 1.199, 6.998], [3.716, 11.202, 2.533], [0.854, 7.7, 11.48], [1.818, 0.947, 1.075], [10.258, 4.265, 4.118], [0.279, 2.706, 8.483], [6.525, 9.735, 11.286], [11.253, 10.52, 5.53], [1.636, 5.443, 4.203], [0.828, 5.325, 10.024], [10.787, 9.641, 11.104], [8.642, 9.275, 9.27], [3.947, 11.184, 5.506], [10.182, 7.145, 10.124], [2.613, 3.485, 0.002], [1.432, 9.976, 1.211], [3.708, 11.035, 11.456], [0.252, 2.43, 5.498], [0.814, 5.342, 1.214], [2.218, 1.171, 9.944], [10.324, 7.288, 1.126], [0.29, 2.91, 11.234], [2.146, 0.971, 4.093], [0.855, 7.683, 2.727], [0.643, 7.881, 8.581], [3.397, 4.888, 2.183], [1.037, 3.123, 2.896], [0.448, 5.439, 7.215], [9.951, 7.342, 7.287], [1.764, 10.066, 7.064], [9.975, 1.965, 3.411], [1.834, 9.848, 4.15], [1.571, 10.093, 10.031], [11.097, 10.444, 8.379], [2.594, 3.694, 8.337], [3.805, 2.278, 2.266]], "Si": [[0.207, 6.977, 10.017], [7.674, 4.637, 2.018], [9.978, 10.363, 9.708], [1.939, 2.053, 5.454], [9.104, 6.598, 2.17], [7.586, 11.392, 4.724], [4.4, 4.869, 3.605], [4.828, 0.9, 2.626], [6.368, 6.04, 3.567], [6.967, 4.386, 9.945], [11.191, 2.004, 6.972], [9.233, 4.137, 9.159], [11.731, 7.043, 7.168], [2.931, 11.154, 4.088], [3.015, 11.287, 6.996], [2.707, 11.166, 1.125], [9.424, 0.72, 10.585], [7.509, 3.451, 5.588], [0.596, 6.827, 4.265], [0.292, 6.985, 1.229], [5.484, 2.445, 6.334], [9.127, 7.578, 8.812], [3.907, 4.219, 7.279], [1.697, 4.737, 2.601], [5.47, 11.167, 11.217], [5.849, 5.431, 7.923], [9.341, 0.369, 3.185], [2.776, 4.43, 5.219], [9.018, 2.738, 7.206], [6.889, 9.226, 9.637], [7.071, 5.736, 5.866], [0.872, 9.593, 8.519], [0.95, 9.542, 5.627], [3.931, 3.607, 1.124], [1.019, 4.53, 8.445], [6.253, 3.508, 0.39], [10.711, 11.384, 6.961], [6.425, 1.09, 0.873], [8.516, 0.011, 1.011], [2.837, 11.255, 9.978], [5.308, 0.53, 4.937], [1.991, 2.074, 8.475], [8.965, 7.147, 5.843], [1.127, 4.426, 11.495], [7.397, 8.1, 2.66], [0.748, 9.433, 11.423], [8.86, 3.325, 3.633], [8.452, 9.12, 4.478], [10.874, 2.577, 10.011], [1.751, 1.984, 11.441], [11.343, 2.937, 3.97], [7.914, 2.086, 9.402], [8.479, 0.352, 6.737], [6.928, 6.848, 9.414], [5.499, 11.053, 8.896], [7.817, 9.41, 0.681], [0.834, 9.411, 2.776], [10.53, 10.23, 3.914], [6.572, 1.027, 7.874], [2.132, 1.823, 2.578], [9.785, 8.219, 11.506], [10.188, 5.992, 4.159]]}}, "structure_relaxed_by_dft": {"cubic_cell_side_angstrom": 11.742, "positions_angstrom": {"N": [[0.623, 7.833, 5.688], [3.771, 11.076, 8.532], [2.321, 1.201, 6.995], [3.712, 11.196, 2.532], [0.849, 7.7, 11.48], [1.812, 0.935, 1.077], [10.257, 4.269, 4.107], [0.281, 2.696, 8.484], [6.564, 9.798, 11.263], [11.247, 10.505, 5.54], [1.608, 5.429, 4.197], [0.832, 5.319, 10.023], [10.79, 9.647, 11.089], [8.652, 9.262, 9.279], [3.95, 11.185, 5.512], [10.187, 7.153, 10.124], [2.618, 3.476, 0.018], [1.412, 9.973, 1.217], [3.709, 11.036, 11.462], [0.258, 2.443, 5.506], [0.82, 5.337, 1.209], [2.207, 1.164, 9.951], [10.32, 7.272, 1.116], [0.295, 2.909, 11.241], [2.156, 0.976, 4.098], [0.84, 7.679, 2.727], [0.64, 7.876, 8.58], [3.395, 4.854, 2.202], [1.028, 3.107, 2.899], [0.473, 5.439, 7.209], [9.956, 7.332, 7.285], [1.767, 10.063, 7.066], [9.963, 1.951, 3.454], [1.831, 9.852, 4.15], [1.577, 10.084, 10.032], [11.1, 10.445, 8.374], [2.599, 3.681, 8.344], [3.802, 2.244, 2.235]], "Si": [[0.207, 6.973, 10.019], [7.669, 4.624, 2.058], [9.969, 10.374, 9.694], [1.952, 2.071, 5.453], [9.099, 6.591, 2.164], [7.595, 11.357, 4.695], [4.38, 4.927, 3.641], [4.827, 0.89, 2.634], [6.381, 6.061, 3.556], [7.069, 4.449, 9.998], [11.181, 2.015, 6.976], [9.261, 4.175, 9.145], [11.733, 7.038, 7.163], [2.935, 11.154, 4.09], [3.012, 11.292, 6.996], [2.701, 11.153, 1.129], [9.398, 0.741, 10.556], [7.512, 3.454, 5.6], [0.571, 6.817, 4.264], [0.292, 6.977, 1.223], [5.487, 2.441, 6.317], [9.123, 7.563, 8.81], [3.907, 4.204, 7.275], [1.687, 4.716, 2.595], [5.472, 11.198, 11.214], [5.87, 5.403, 7.921], [9.339, 0.361, 3.173], [2.763, 4.446, 5.223], [9.011, 2.73, 7.211], [6.884, 9.243, 9.607], [7.06, 5.726, 5.853], [0.873, 9.59, 8.519], [0.954, 9.537, 5.63], [3.951, 3.596, 1.134], [1.022, 4.521, 8.444], [6.274, 3.514, 0.41], [10.7, 11.381, 6.959], [6.446, 1.094, 0.896], [8.547, 0.017, 1.0], [2.833, 11.255, 9.984], [5.316, 0.515, 4.939], [1.989, 2.063, 8.479], [8.959, 7.138, 5.844], [1.141, 4.42, 11.493], [7.394, 8.112, 2.64], [0.742, 9.434, 11.42], [8.85, 3.314, 3.656], [8.46, 9.098, 4.461], [10.877, 2.599, 10.015], [1.751, 1.977, 11.448], [11.339, 2.937, 3.979], [7.882, 2.11, 9.398], [8.461, 0.355, 6.709], [6.887, 6.888, 9.378], [5.482, 11.081, 8.901], [7.82, 9.426, 0.683], [0.821, 9.408, 2.786], [10.522, 10.235, 3.928], [6.593, 1.008, 7.86], [2.127, 1.811, 2.574], [9.781, 8.229, 11.502], [10.164, 5.991, 4.162]]}}, "run_times": ["melt and quenches on learned NEPs in LAMMPS, and an anneal on PET-MAD-S 1.6, 6 runs (100 atoms): 2,491 to 5,508 s each on 4 vCPUs (AMD EPYC, Intel Xeon).", "r²SCAN+rVV10 relaxation in VASP, 6 runs (100 atoms): 340 to 1,536 s each on 16 vCPUs (AMD EPYC, Intel Xeon).", "r²SCAN response to a field in VASP, with no result: 67 s on 16 vCPUs (Intel Xeon).", "r²SCAN+rVV10 elastic constants in VASP, 6 runs (100 atoms): 961 to 1,424 s each on 16 vCPUs (AMD EPYC, Intel Xeon).", "HSE06 levels in VASP, 4 runs (100 atoms): 119 to 876 s each on 16 vCPUs (AMD EPYC).", "r²SCAN optical spectrum in VASP, 4 runs (100 atoms): 536 to 922 s each on 16 vCPUs (AMD EPYC).", "r²SCAN response to a field in VASP, 3 runs (100 atoms): 2,057 to 2,696 s each on 16 vCPUs (AMD EPYC).", "r²SCAN response to a field in VASP (again, by damped steps, as the Born charges had missed their sum rule), 3 runs (100 atoms): 2,329 to 8,436 s each on 16 vCPUs (AMD EPYC, Intel Xeon).", "r²SCAN+rVV10 force constants in VASP, 3 runs (100 atoms): 801 to 1,163 s each on 16 vCPUs (AMD EPYC)."]}